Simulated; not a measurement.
{"material": "amorphous Ge₁₈Se₇₀Te₁₂", "family": "infrared chalcogenide glasses", "design": {"base": "Se", "second": "Te", "second_percent": 12, "third": "Ge", "third_percent": 18, "fourth": null, "fourth_percent": 0}, "nominal_atomic_percent": {"Ge": 18.0, "Se": 70.0, "Te": 12.0}, "method": "One cell of this glass, which learned potentials quenched from the melt and DFT then relaxed. One cell's values scatter about the glass's. The melts were cooled under a load, which was chosen to bring six trial glasses near their measured densities. So fast a quench leaves more disorder than a real glass has, and the composition may really crystallise or unmix. VASP then calculated the cells in r²SCAN+rVV10 at one k-point, without spin. A cell counts as relaxed if no force is over 0.15 eV/Å. A learned potential proposes how the ions follow a strain or a field, and directions in which it slides are pinned. That can leave one cell's modulus a fifth too high. The moduli are Voigt's averages, an upper bound. Neighbours are counted within 0.4 Å of the sum of their covalent radii but not across four-membered rings, and their means are over the atoms. The mean bond length averages each kind of bond's median. The formation energy is from the elements' crystals and molecules, whose runs had their own cutoff and k-meshes, with no correction. The electrons' responses are plain r²SCAN's. The spectrum is of independent electrons on a finer mesh, with the empty bands raised by HSE06's shift. Tauc's line is fitted where α is 100,000 to 400,000 per cm. The index is at 1550 nm, from that spectrum alone. The index leaves out the defects' absorption, below the Tauc gap or under 0.25 eV in r²SCAN. A nearly gapless cell's index can be a fifth from the others'.", "check_against_measurements": {"summary": "Against measurements on chalcogenide films and glasses, this method's mean error, and its root-mean-square error in a change, were: density 3% low and 4% (32 cases, and 1 with no value); Young's modulus 14% low and 20% (32 cases); index 7% high and 11% (18 cases); dielectric constant κ 4% high and 24% (8 cases, and 2 with no value); Tauc gap 22% low and 29% (27 cases). Over amorphous materials of all sorts, they were 1% high and 2% for 50 bond lengths, and 1% high and 13% for 53 coordination numbers. Between like materials the Tauc gap did no better than predicting no change. There were too few cases to judge dielectric constant κ. No formation energy or thermal conductivity was compared.", "properties": {"density": {"bar": "met", "least_change_taken_as_resolved": "10%"}, "Young's modulus": {"bar": "missed, with an error in a change of 20%, against a bar of 13% and 44% for predicting no change", "least_change_taken_as_resolved": "22%"}, "refractive index": {"bar": "missed, with an error in a change of 11%, against a bar of 3.5% and 22% for predicting no change", "least_change_taken_as_resolved": "13%"}, "mean bond length": {"bar": "missed, with an error in a change of 2.7% among films, against a bar of 2% and 22% for predicting no change", "least_change_taken_as_resolved": "4%"}, "mean coordination number": {"bar": "missed, with an error in a change of 13% (15% among films), against a bar of 10% and 69% for predicting no change", "least_change_taken_as_resolved": "17%"}}, "failed": {"Tauc gap, between like materials": "an error in a change of 29%, against a bar of 9% and 24% for predicting no change"}}, "atoms_in_the_cell": {"Ge": 18, "Se": 70, "Te": 12}, "density_g_per_cm3": 4.446, "youngs_modulus_gpa": 14.936, "mean_coordination": 2.38, "mean_bond_length_angstrom": 2.423, "formation_energy_ev_per_atom": -0.081, "static_dielectric_constant": 10.795, "refractive_index": 2.72, "tauc_gap_ev": 1.505, "bulk_modulus_gpa": 11.451, "shear_modulus_gpa": 5.822, "electronic_dielectric_constant": 7.176, "hse06_gap_between_levels_at_gamma_ev": 1.589, "failures": [], "structure_from_the_learned_potential": {"cubic_cell_side_angstrom": 14.597, "positions_angstrom": {"Ge": [[3.868, 10.551, 11.956], [0.335, 6.048, 9.788], [3.348, 0.844, 2.784], [8.271, 11.376, 9.344], [8.431, 7.715, 9.121], [14.406, 9.169, 1.42], [3.257, 8.154, 2.25], [2.791, 7.615, 10.499], [10.516, 1.056, 4.283], [14.482, 0.671, 10.46], [5.9, 2.737, 0.528], [6.689, 7.327, 3.033], [4.863, 13.054, 13.209], [7.479, 5.294, 13.37], [0.893, 10.644, 5.003], [12.633, 5.894, 7.386], [11.344, 3.539, 5.931], [10.991, 12.789, 9.792]], "Se": [[10.837, 13.463, 5.157], [7.458, 7.661, 13.409], [0.583, 8.379, 10.084], [5.663, 2.529, 6.367], [2.628, 0.527, 0.542], [6.484, 12.146, 8.017], [12.577, 8.816, 12.772], [8.917, 6.883, 2.474], [8.858, 12.356, 4.655], [2.806, 1.931, 9.294], [14.119, 10.204, 13.871], [12.646, 12.204, 11.393], [10.349, 11.119, 8.215], [2.356, 5.287, 10.745], [11.148, 0.983, 0.672], [9.433, 4.592, 12.164], [7.529, 4.385, 0.965], [6.055, 11.065, 12.769], [7.207, 5.775, 9.761], [0.755, 12.774, 6.067], [8.84, 2.435, 11.361], [0.6, 11.064, 2.621], [10.555, 9.924, 12.76], [5.145, 14.588, 11.383], [1.982, 2.049, 4.26], [12.646, 5.929, 0.078], [3.093, 9.873, 5.466], [11.484, 12.072, 1.577], [2.804, 7.727, 4.582], [8.914, 13.031, 10.93], [11.669, 5.813, 5.211], [10.557, 7.052, 10.019], [5.337, 2.211, 2.782], [1.257, 1.832, 12.031], [14.371, 5.554, 13.089], [0.027, 12.858, 10.346], [5.984, 13.832, 0.567], [4.991, 6.773, 1.436], [0.366, 5.547, 7.458], [7.711, 14.121, 7.516], [5.496, 4.583, 12.205], [13.867, 9.125, 5.805], [0.306, 0.219, 0.78], [12.049, 7.942, 8.474], [6.052, 5.954, 4.858], [4.099, 3.683, 13.907], [7.058, 0.966, 14.011], [12.67, 2.005, 4.686], [8.426, 8.266, 6.814], [3.637, 13.213, 3.518], [4.194, 8.044, 8.607], [12.764, 4.293, 1.801], [12.198, 1.22, 10.799], [3.629, 8.3, 12.584], [9.422, 1.384, 2.211], [7.404, 9.449, 10.362], [2.685, 12.175, 13.279], [9.208, 2.562, 5.63], [0.732, 1.433, 8.334], [3.644, 10.439, 1.717], [6.525, 9.645, 3.733], [10.806, 13.442, 14.39], [1.405, 7.41, 0.988], [11.653, 3.906, 8.258], [11.641, 0.232, 8.733], [3.554, 11.02, 9.71], [13.242, 4.928, 11.067], [12.377, 8.234, 2.333], [5.982, 10.385, 1.554], [8.508, 2.484, 9.083]], "Te": [[8.372, 5.916, 5.838], [9.56, 8.257, 0.168], [5.117, 5.715, 8.327], [14.389, 5.199, 3.587], [5.859, 2.328, 8.828], [3.298, 13.824, 9.741], [6.683, 0.238, 5.345], [2.219, 4.221, 2.859], [14.274, 2.277, 13.952], [9.388, 10.931, 2.439], [3.251, 13.427, 6.03], [11.848, 9.788, 4.293]]}}, "structure_relaxed_by_dft": {"cubic_cell_side_angstrom": 14.62, "positions_angstrom": {"Ge": [[3.914, 10.447, 11.914], [0.227, 6.093, 9.856], [3.323, 0.879, 2.611], [8.1, 11.493, 9.466], [8.456, 7.897, 8.962], [14.583, 9.139, 1.362], [3.389, 8.172, 2.104], [2.804, 7.534, 10.507], [10.498, 1.076, 4.294], [14.382, 0.767, 10.668], [5.964, 2.798, 0.459], [6.439, 7.327, 3.341], [4.777, 13.02, 13.221], [7.723, 5.155, 13.134], [1.064, 10.644, 4.914], [12.476, 6.011, 7.439], [11.226, 3.61, 5.968], [10.901, 12.789, 9.993]], "Se": [[10.888, 13.534, 5.206], [7.603, 7.513, 13.111], [0.622, 8.421, 10.167], [5.74, 2.786, 6.535], [2.659, 0.462, 0.364], [6.336, 12.541, 8.264], [12.722, 8.718, 12.806], [8.448, 6.011, 3.493], [8.99, 12.443, 4.446], [2.612, 1.817, 9.317], [14.286, 10.131, 13.806], [12.601, 12.156, 11.495], [10.123, 11.339, 8.221], [2.274, 5.221, 10.694], [11.175, 1.37, 0.754], [9.676, 4.423, 11.985], [7.816, 4.288, 0.719], [6.095, 11.112, 12.668], [7.543, 5.731, 9.375], [0.735, 12.806, 5.847], [8.921, 2.207, 11.605], [0.92, 10.989, 2.495], [10.66, 9.749, 13.373], [4.876, 14.599, 11.414], [1.869, 2.041, 4.032], [12.652, 6.101, 0.102], [3.31, 9.995, 5.396], [12.006, 12.537, 1.678], [2.94, 7.82, 4.495], [8.925, 12.727, 11.331], [11.544, 5.887, 5.234], [10.526, 7.472, 10.11], [5.261, 2.371, 2.673], [1.178, 2.025, 12.118], [14.308, 5.373, 13.153], [0.048, 12.978, 10.658], [5.978, 13.817, 0.527], [5.138, 6.692, 1.472], [0.183, 5.597, 7.517], [7.819, 14.108, 7.204], [5.767, 4.299, 12.018], [14.115, 9.072, 5.706], [0.383, 14.58, 0.564], [12.087, 8.11, 8.521], [5.453, 6.667, 5.416], [4.302, 3.94, 13.82], [6.984, 0.937, 13.951], [12.602, 2.14, 4.664], [8.778, 8.308, 6.627], [3.735, 13.327, 3.468], [4.122, 7.878, 8.539], [12.61, 4.418, 1.794], [12.089, 1.264, 11.103], [3.84, 8.155, 12.517], [9.339, 1.138, 2.218], [7.088, 9.441, 10.078], [2.655, 11.981, 13.276], [9.156, 2.517, 5.682], [0.44, 1.495, 8.484], [3.959, 10.427, 1.619], [6.983, 9.664, 3.428], [11.456, 13.841, 14.426], [1.513, 7.341, 0.933], [11.364, 4.101, 8.315], [11.444, 0.299, 9.048], [3.561, 10.95, 9.68], [13.135, 4.987, 11.114], [12.536, 8.333, 2.31], [6.263, 10.14, 1.221], [8.349, 1.793, 9.407]], "Te": [[7.959, 5.941, 5.999], [9.351, 8.17, 0.23], [5.061, 5.534, 8.557], [14.314, 5.189, 3.567], [5.755, 2.113, 8.946], [3.067, 13.75, 9.733], [6.401, 0.455, 5.388], [2.115, 4.292, 2.765], [14.273, 2.227, 14.166], [9.903, 11.253, 2.268], [3.215, 13.478, 5.971], [12.134, 9.97, 4.227]]}}, "run_times": ["melt and quench on a learned NEP in LAMMPS, and an anneal on PET-MAD-S 1.6, 6 runs (100 atoms): 1,095 to 1,138 s each on 4 vCPUs (AMD EPYC).", "r²SCAN+rVV10 relaxation in VASP, 6 runs (100 atoms): 362 to 1,221 s each on 16 vCPUs (AMD EPYC, Intel Xeon).", "r²SCAN response to a field in VASP, 4 runs (100 atoms): 972 to 2,777 s each on 16 vCPUs (AMD EPYC, Intel Xeon).", "r²SCAN+rVV10 force constants in VASP, 4 runs (100 atoms): 678 to 1,059 s each on 16 vCPUs (AMD EPYC, Intel Xeon).", "r²SCAN+rVV10 elastic constants in VASP, 6 runs (100 atoms): 662 to 1,187 s each on 16 vCPUs (AMD EPYC, Intel Xeon).", "HSE06 levels in VASP, 4 runs (100 atoms): 147 to 259 s each on 16 vCPUs (AMD EPYC, Intel Xeon).", "r²SCAN optical spectrum in VASP, 4 runs (100 atoms): 404 to 726 s each on 16 vCPUs (AMD EPYC, Intel Xeon)."]}